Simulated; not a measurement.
{"formula": "Ca2PtGa", "space_group": "P2_1/m", "property": "relaxed structure and formation energy", "method": {"name": "r²SCAN", "program": "our DFT code", "known_error": "On alloys and other crystals with few anions or none in our tests, it missed measured formation enthalpies by 0.05 eV per atom and volumes by 1.5% on average. Its competing phases and elements may have used any of our builds. Put on one zero, their energies agreed within 0.13 meV per atom in nine of ten, but about one magnetic run in fifty ended in another state."}, "notes": ["A learned potential took the relaxation's first steps, and DFT finished it. No distortion of lower symmetry was looked for, except any that an order of spins or orbitals brings, so the crystal may be unstable against one.", "The values with spin–orbit coupling rest on a further run, with no atom moved and the spins started along c. All the others leave it out. In our tests on six compounds, our DFT code and VASP differed by 0.01 eV per atom on average in the coupling's effect on the formation energy.", "The hull is built from a list of measured and predicted phases of these elements, in the same method. Most of those were relaxed by a learned potential and then loosely by DFT, which in a few left the potential's cell as it was.", "In our tests the cohesive energies of 22 transition metals missed by 0.4 eV per atom on average, and a compound carries its elements' errors in proportion.", "The states at the Fermi level are averaged over about 0.1 eV.", "A label such as Ca1 counts that element's sites, in the structure's order.", "The formation energy is relative to fcc Ca, fcc Pt and α-Ga.", "Our list of phases has no other structure of this formula, so none was compared."], "caution": "Some of these results are doubtful; see the notes after them.", "structure": {"cell": {"a": 5.772, "b": 4.271, "c": 8.406, "beta": 106.06}, "sites": [["Ca", "2e", 0.2007, 0.25, 0.4236], ["Ca", "2e", 0.7304, 0.25, 0.9317], ["Pt", "2e", 0.1662, 0.25, 0.7782], ["Ga", "2e", 0.6488, 0.25, 0.2783]], "relaxed_in": "r²SCAN", "before_relaxation": {"source": "a calculated one from the Alexandria database", "space_group": "P2_1/m", "cell": {"a": 5.905, "b": 4.239, "c": 8.438, "beta": 107.67}, "sites": [["Ca", "2e", 0.1994, 0.25, 0.4218], ["Ca", "2e", 0.7326, 0.25, 0.9333], ["Pt", "2e", 0.1619, 0.25, 0.7796], ["Ga", "2e", 0.6419, 0.25, 0.2801]]}}, "values": {"formation_energy_eV_per_atom": -0.796, "energy_above_hull_meV_per_atom": 49, "cohesive_energy_eV_per_atom": 3.97, "band_gap_eV": 0.0, "states_at_fermi_level_per_eV_per_atom": 0.6, "unenhanced_sommerfeld_coefficient_mJ_per_K2_per_mol_of_atoms": 1.42, "density_g_per_cm3": 5.75, "volume_Å3_per_atom": 24.89, "magnetic_order": "ferromagnetic", "kind_of_order_is_decided_in_this_method": false, "net_moment_μB_per_formula_unit": 0.25, "formation_energy_with_spin_orbit_eV_per_atom": -0.776, "band_gap_with_spin_orbit_eV": 0.0, "states_at_fermi_level_with_spin_orbit_per_eV_per_atom": 0.66, "dimensions_of_bonding": 3, "is_polar": false, "nearest_neighbours_Å": {"Pt–Ga": 2.49, "Ca–Pt": 3.04, "Ca–Ga": 3.08}, "neighbours": {"Ca1": "3 Pt (1 at 3.04 and 2 at 3.15 Å), 4 Ga (1 at 3.08, 1 at 3.15 and 2 at 3.22 Å) and 4 Ca (2 at 3.64 and 2 at 3.78 Å)", "Ca2": "3 Ga (1 at 3.08 and 2 at 3.21 Å), 4 Pt (1 at 3.13, 1 at 3.15 and 2 at 3.17 Å) and 6 Ca (2 at 3.69, 2 at 3.78 and 2 at 3.83 Å)", "Pt": "2 Ga at 2.49 Å (118° apart) and 7 Ca at 3.04 to 3.17 Å", "Ga": "2 Pt at 2.49 Å (118° apart) and 7 Ca at 3.08 to 3.22 Å"}, "lowest_mixture_of_other_formulas": [{"formula": "Ca3Pt2Ga2", "space_group": "Pbcm", "share_of_atoms": 0.654, "formation_energy_eV_per_atom": -0.936, "structure_is_from": "the Materials Project"}, {"formula": "Ca7Pt3", "space_group": "Pnma", "share_of_atoms": 0.211, "formation_energy_eV_per_atom": -0.769, "structure_is_by_analogy": true}, {"formula": "Ca8Ga7", "space_group": "P2_13", "share_of_atoms": 0.136, "formation_energy_eV_per_atom": -0.519, "structure_is_by_analogy": true}], "energy_above_that_mixture_meV_per_atom": 49}, "notes_on_the_results": {"notes": ["The magnetic order is undecided, since no order with opposed spins was tried. DFT often gives a metal weak moments that the real one lacks, so this one's may not be real."]}, "run_times": {"relaxation_and_ground_state": ["The learned potential PET-MAD, first guess at the structure, which DFT may not use (8 atoms): 12 s on 4 vCPUs (AMD EPYC).", "Our DFT code, r²SCAN single point, 4 runs (8 atoms): from 22 s (168 k-points, light settings) to 33 s (168 k-points, spin-polarised, light settings) on 4 vCPUs (Intel Xeon), summing to 1.8 min.", "Our DFT code, r²SCAN single point (8 atoms, 432 k-points, spin-polarised): 37 s on 16 vCPUs (Intel Xeon).", "Our DFT code, r²SCAN relaxation (8 atoms, 210 k-points, spin-polarised, 5 steps): 41 s on 16 vCPUs (Intel Xeon).", "Our DFT code, r²SCAN single point with band energies (8 atoms, 432 k-points, bands at 318 k-points, spin-polarised): 44 s on 16 vCPUs (Intel Xeon).", "Our DFT code, r²SCAN single point with density of states (8 atoms, 96 k-points, 768-point k-mesh for the density of states, spin-polarised): 19 s on 16 vCPUs (Intel Xeon).", "Our DFT code, r²SCAN+SOC single point with density of states (8 atoms, 96 k-points, 768-point k-mesh for the density of states): 81 s on 16 vCPUs (Intel Xeon).", "Together these used 67 vCPU-minutes."]}}